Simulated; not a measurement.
{"formula": "YbReSi2O7", "space_group": "C2", "property": "band gap", "method": {"name": "HSE06, without phonons or spin–orbit coupling", "program": "dft", "known_error": "In our one test on a magnet of a 4d or 5d metal HSE06's gap was about 2 eV wider than the measured one, and in 44 magnetic insulators of 3d metals it missed by 0.7 eV on average."}, "notes": ["Whether the gap is direct is judged in the zone of the magnetic cell, which is twice as large as the crystal's primitive cell and folds its bands.", "HSE06 with spin–orbit coupling isn't set up here for magnets.", "Spin–orbit coupling, which is left out, splits a partly filled f shell, and may change this gap markedly.", "The remaining notes are on the crystal's structure and ground state.", "r²SCAN binds trivalent Yb too weakly, by about 0.6 eV for each Yb atom beyond its usual error, and divalent YbCl₂ by 0.4, in our tests against measurement. It also puts Yb's filled 4f levels too high, which narrows the gap of a compound of divalent Yb or closes it.", "The ground state's two gaps alone don't show whether spin–orbit coupling has inverted the bands.", "The magnetic orders were compared without spin–orbit coupling, which is strong on Re, and can change which is lowest.", "r²SCAN can choose the wrong magnetic order, or give one to a crystal that really has none."], "caution": "Some of these results are doubtful; see the notes after them.", "values": {"band_gap_eV": 0.84, "gap_type": "indirect", "least_direct_gap_eV": 0.87, "band_gap_with_spin_orbit_eV": null}, "structure": {"cell": {"a": 6.786, "b": 8.448, "c": 4.647, "beta": 100.6}, "sites": [["Yb", "2a", 0, 0, 0], ["Re", "2a", 0, 0.6189, 0], ["Si", "4c", 0.2118, 0.2872, 0.4167], ["O", "2b", 0, 0.2245, 0.5], ["O", "4c", 0.1285, 0.7961, 0.2778], ["O", "4c", 0.1924, 0.4522, 0.2381], ["O", "4c", 0.2325, 0.6428, 0.7872]], "relaxed_in": "r²SCAN", "starting_structure": "a calculated one from the Open Quantum Materials Database"}, "ground_state": {"method": "r²SCAN", "program": "dft", "energy_above_hull_meV_per_atom": 153, "band_gap_eV": 0.28, "band_gap_with_spin_orbit_eV": 0.12, "magnetic_order": "antiferromagnetic"}, "notes_on_the_results": {"notes": ["HSE06 can hold up moments and open a false gap in a compound of a 4d or 5d metal that is really a metal, as many ruthenates and molybdates are."]}, "run_times": {"this_property": ["HSE06 single point with band energies, 3 runs (22 atoms, 30 k-points, bands at 5 k-points, spin-polarised): 14 to 28 min each on 16 vCPUs, summing to 60 min.", "PBEsol+U single point, 6 runs (22 atoms, 12 k-points, spin-polarised): 28 to 49 s each on 4 vCPUs (Intel Xeon), summing to 4.0 min.", "PBEsol+U search for the lowest filling of the orbitals (22 atoms, 12 k-points, spin-polarised, light settings): 3.4 min on 4 vCPUs (Intel Xeon).", "Together these used 17 vCPU-hours."]}}